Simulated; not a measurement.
{"material": "amorphous Co₅₇Fe₂₈B₁₅", "nominal_atomic_percent": {"B": 15.0, "Co": 57.0, "Fe": 28.0}, "how_its_cells_were_made": "The learned potential PET-OMat-S 1.0 cooled 4 melts of about 100 atoms (starting temperature 2600 to 2800 K) at 73 to 78 K/ps, with its pressure corrected to DFT's, to 45% of their starting temperature, and then to 300 K in a few ps. VASP, in r²SCAN at one k-point, with collinear spin from a ferromagnetic start, then relaxed each glass's atoms and volume at 0 K. So fast a quench leaves more disorder than a real glass has, and the composition may really crystallise or unmix.", "cell": "Number 1 of 4. One cell's values scatter about the glass's.", "atoms_in_the_cell": {"B": 15, "Co": 57, "Fe": 28}, "structure": {"method": "A learned potential's quench, relaxed in r²SCAN by VASP.", "cubic_cell_side_angstrom": 10.13, "positions_angstrom": {"B": [[4.9, 7.12, 4.5], [9.42, 9.91, 3.87], [1.24, 0.03, 8.97], [4.07, 4.37, 2.57], [0.21, 3.09, 3.77], [2.49, 5.28, 10.09], [1.11, 7.32, 1.55], [0.05, 8.31, 6.6], [6.62, 0.14, 2.78], [7.72, 5.41, 2.96], [8.97, 9.34, 0.63], [1.8, 9.47, 3.44], [10.06, 4.51, 1.36], [4.05, 1.44, 0.5], [7.91, 6.69, 8.42]], "Co": [[2.56, 8.74, 1.72], [3.45, 4.0, 8.96], [8.27, 5.17, 0.75], [0.7, 2.74, 1.77], [2.96, 0.85, 4.21], [2.4, 0.99, 1.83], [1.85, 5.78, 8.13], [8.71, 3.64, 2.72], [3.51, 7.3, 6.17], [1.67, 8.97, 5.43], [6.79, 6.75, 1.61], [8.65, 6.22, 6.46], [8.81, 2.04, 4.67], [0.4, 4.54, 6.81], [3.63, 8.64, 4.04], [0.71, 8.51, 10.07], [9.92, 7.06, 8.2], [0.71, 1.09, 3.57], [7.58, 10.01, 4.63], [1.15, 6.62, 5.92], [1.21, 4.87, 4.26], [3.66, 9.84, 6.28], [8.06, 0.71, 9.64], [7.25, 6.94, 4.54], [5.82, 0.39, 7.05], [8.07, 8.51, 6.53], [8.75, 2.87, 0.38], [8.64, 3.31, 6.54], [2.86, 7.27, 10.01], [5.22, 3.04, 9.98], [4.05, 1.52, 8.28], [0.23, 9.11, 2.23], [4.42, 5.35, 0.76], [8.05, 0.89, 7.09], [5.23, 5.56, 5.78], [8.51, 7.45, 0.05], [7.1, 8.83, 8.67], [0.5, 6.08, 0.14], [3.76, 2.09, 5.96], [5.32, 7.74, 10.12], [5.23, 0.59, 4.41], [9.19, 5.21, 4.56], [6.92, 9.26, 0.98], [5.88, 8.42, 3.19], [1.56, 7.33, 3.53], [7.0, 4.84, 7.25], [6.78, 2.11, 3.49], [9.57, 6.36, 2.48], [3.01, 3.36, 1.09], [6.47, 2.25, 5.88], [4.06, 7.13, 2.19], [4.81, 3.53, 4.4], [1.05, 2.51, 5.53], [5.52, 0.27, 9.53], [1.78, 0.65, 7.22], [3.35, 5.85, 4.08], [4.56, 2.18, 2.41]], "Fe": [[2.96, 4.63, 6.05], [4.49, 8.66, 8.11], [9.91, 0.2, 5.88], [8.64, 0.97, 2.25], [9.59, 7.9, 4.62], [2.51, 3.11, 3.59], [9.89, 2.03, 8.2], [0.2, 0.8, 0.45], [6.37, 3.99, 1.84], [8.19, 8.49, 2.71], [8.97, 4.7, 8.67], [5.01, 3.6, 7.28], [7.09, 4.24, 4.71], [0.92, 3.82, 9.68], [1.93, 5.28, 2.01], [6.51, 1.58, 1.08], [4.63, 9.91, 1.81], [3.11, 9.73, 9.79], [5.69, 8.64, 5.66], [6.2, 7.07, 7.34], [9.53, 9.49, 8.34], [7.13, 2.66, 8.56], [2.1, 2.98, 7.51], [1.92, 8.28, 7.84], [4.17, 6.11, 8.29], [2.13, 1.8, 9.64], [5.62, 5.66, 3.28], [6.35, 5.28, 9.5]]}}, "density": {"method": "The volume that VASP's r²SCAN gave after the learned potential's quench.", "known_error": "Against 31 measured amorphous metals it was 3% high on average, and its root-mean-square error in a change was 9%.", "g_per_cm3": 8.12}}